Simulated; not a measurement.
{"fragment": "SiHOCH(CH3)2", "formula": "SiC3H8O", "face": "C54-TiSi₂(131)", "about": "Part of a network of reactions for the thermal atomic layer deposition of TiSi2 on itself. The slab was cut from the crystal at rev-vdW-DF2's lattice (a = 4.805, b = 8.267, c = 8.541 Å), and is 7.5 Å thick, with its lowest 50% of atoms held and Si and Ti outermost. In rev-vdW-DF2 its surface energy is 10% above that of the lowest face that was tried, (111), at chemical potentials midway between those of the film's equilibria with its two neighbouring solids. In rev-vdW-DF2's tests of this slab with Cl, CO and an adatom, a finer k-mesh than the energies' moved an energy of adsorption by up to 0.01 eV (0.8%), a wider cell (where the site was the same) by 0.008 eV (0.5%), and more held layers by 0.01 eV (0.7%), where the percentages are of those energies' mean size. By rev-vdW-DF2's static energies this ending would take up more Si even at the film's Si-poor limit, so a lone fragment here binds to a face that would probably be partly covered. The film is taken to be this form of the crystal, though it may grow in another, or be amorphous.", "method": "Plane-wave PAW DFT. rev-vdW-DF2 made the structures and vibrations, from starts that learned potentials proposed, and r²SCAN+rVV10, optB88-vdW and RPBE are single points on those structures. optB88-vdW is close kin to rev-vdW-DF2, so their agreement shows little, and RPBE has no dispersion, so it binds large fragments too weakly. A star marks what is adsorbed. Each fragment is alone in its cell on a clean face, where a film that grows is crowded and rough. Energies are electronic, with no zero-point energy unless they say so. The slab is Ti24Si48, with its lowest 36 atoms held, in a cell of 1.11 nm² by 25 Å, with a dipole correction. Its k-mesh is 2×2 shifted for structures and 3×3 shifted for energies, which are extrapolated from a Gaussian smearing of 0.2 eV. Each energy had a search for lower electronic states. rev-vdW-DF2's also tested for a magnet, and the other methods have spin only where it found one. Free molecules and solids were relaxed in rev-vdW-DF2 too, in cells and meshes of their own, and each method has one cutoff for them and the slab. Atoms count as bonded within 1.22 times the sum of their covalent radii plus 0.1 Å, and hollows of different stacking aren't told apart. Wavenumbers are with the slab held still, so by the reduced mass the stretch of a bond to one of its atoms is too low, by up to about half where that atom is much the lighter.", "search": "The learned potential PET-MAD relaxed 112 starts, which were made by docking it at random sites. It then tried 96 changes to the lowest. Another learned potential relaxed 144 more starts. DFT relaxed 5 of the proposed structures.", "known_errors": ["Against 9 binding energies of H, O and small molecules on Ru, Rh and Ir, derived from measurements, the mean absolute error was 0.33 eV (29% of the mean size) in rev-vdW-DF2, 0.49 (43%) in r²SCAN+rVV10, 0.33 (29%) in optB88-vdW and 0.29 (25%) in RPBE. In rev-vdW-DF2, all of them were too strong. RPBE's error is mostly that of NH₃ and two alkanes, which it binds too weakly or not at all. In rev-vdW-DF2, 7 differences between them of over 0.2 eV (0.61 on average) were 25% off, and 100% had the right sign. So rev-vdW-DF2 missed our pass mark (0.2 eV and 25%, with differences under 50% off and 85% right in sign). Trends between faces are barely tested. No measured case had a halogen, a precursor or a large ligand, or was on Mo or a compound.", "A random 75 early fragments were searched again, about three times as hard and from another seed. In rev-vdW-DF2 that found a state over 0.1 eV lower (3% of a mean formation energy) in 6 of them, by at most 0.8 eV. The larger ones among them had had about 50 to 65 starts on PET-MAD, where later ones have 112."], "first_starts_that_became_something_else_on_PET-MAD": {"CH3CH(CH3)O* + SiH*": 1, "SiOCH(CH3)2* + H*": 1}, "formation_energy_eV": {"reaction": "3 CH4(g) + H2O(g) + SiH4(g) → SiHOCH(CH3)2* + 5 H2(g)", "rev-vdW-DF2": -0.44, "r²SCAN+rVV10": -0.33, "optB88-vdW": -0.46, "RPBE": 1.15, "range": "1.61 eV, 271% of their mean size (0.13 eV without RPBE)", "signs": "differ, but only by RPBE's"}, "in_rev-vdW-DF2": {"bonded": "O to 1 Ti; Si to 3 Si and 2 Ti", "bonds_to_the_slab_Å": {"O11–Ti(s)": [2.04], "Si12–Si(s)": [2.37, 2.47, 2.63], "Si12–Ti(s)": [2.83, 2.91]}, "own_bonds_Å": {"C1–C5": 1.52, "C5–C7": 1.52, "C5–O11": 1.46, "O11–Si12": 1.82, "Si12–H13": 1.51}, "bader_charge_e": -0.33, "bader_charges_e": {"C1": 0.02, "C5": 0.45, "C7": 0.02, "O11": -1.32, "Si12": 1.08}, "work_function_eV": {"clean": 4.38, "with_it": 3.87}, "d_band_centre_of_the_bonded_atoms_when_clean_eV": 0.95, "largest_move_of_a_slab_atom_Å": 0.15, "wavenumbers_cm-1": "32 52 76 110 129 213 232 246 273 300 312 408 422 430 542 804 819 902 905 916 1085 1124 1156 1317 1319 1352 1366 1424 1428 1441 1448 2006 2913 2930 2933 2998 3004 3011 3019", "structure_Å": "C1 0.00 0.00 3.42; H2 -0.83 -0.68 3.19; H3 0.84 -0.25 2.75; H4 0.31 -0.18 4.46; C5 -0.41 1.45 3.24; H6 -1.27 1.69 3.88; C7 0.72 2.43 3.50; H8 1.06 2.35 4.55; H9 1.58 2.21 2.85; H10 0.40 3.47 3.32; O11 -0.87 1.66 1.87; Si12 -2.53 1.33 1.20; H13 -3.21 1.20 2.55; Ti(s) -0.08 2.11 0.04; Si(s) -1.54 0.11 -0.70; Si(s) -4.46 1.35 -0.59; Si(s) -2.79 3.32 -0.04; Ti(s) -3.71 -1.01 -0.07"}, "run_times": ["a search for a fragment's poses with the learned potential PET-MAD (85 atoms): 676 s on 16 vCPUs (AMD EPYC).", "relaxations with a learned potential, and not DFT (85 atoms): 27 s on one shared H100.", "rev-vdW-DF2 relaxation of a slab, 6 runs (72 to 85 atoms): 31 to 517 s each on 16 vCPUs (AMD EPYC, Intel Xeon).", "rev-vdW-DF2 single point on a slab, with a search for lower electronic states, 3 runs (72 to 85 atoms): 14 to 426 s each on 16 vCPUs (AMD EPYC, Intel Xeon).", "r²SCAN+rVV10 single point on a slab, with a search for lower electronic states, 2 runs (72 to 85 atoms): 104 to 223 s each on 16 vCPUs (AMD EPYC, Intel Xeon).", "optB88-vdW single point on a slab, with a search for lower electronic states, 2 runs (72 to 85 atoms): 31 to 129 s each on 16 vCPUs (AMD EPYC, Intel Xeon).", "RPBE single point on a slab, with a search for lower electronic states, 2 runs (72 to 85 atoms): 40 to 44 s each on 16 vCPUs (AMD EPYC, Intel Xeon).", "rev-vdW-DF2 force constants of an adsorbate by finite differences in the DFT code, 3 runs (85 atoms): 272 to 405 s each on 16 vCPUs (AMD EPYC, Intel Xeon)."]}